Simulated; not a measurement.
{"formula": "Cd2ZrSnO6", "space_group": "R3", "property": "relaxed structure and formation energy", "method": {"name": "r²SCAN", "program": "dft", "known_error": "On oxides and halides in our tests, it missed measured formation enthalpies by 0.07 eV per atom and volumes by 1% on average. Its competing phases and elements may have used any of our builds. Put on one zero, their energies agreed within 0.13 meV per atom in nine of ten, but about one magnetic run in fifty ended in another state."}, "notes": ["A learned potential took the relaxation's first steps, and DFT finished it. No distortion of lower symmetry was looked for, except any that an order of spins or orbitals brings, so the crystal may be unstable against one.", "The values with spin–orbit coupling rest on a further run, with no atom moved. All the others leave it out.", "The hull is built from a list of measured and predicted phases of these elements, in the same method. Most of those were relaxed by a learned potential and then loosely by DFT, which in a few left the potential's cell as it was.", "In our tests the cohesive energies of 22 transition metals missed by 0.4 eV per atom on average, and a compound carries its elements' errors in proportion.", "A label such as Cd1 counts that element's sites, in the structure's order.", "Our list of phases has no other structure of this formula, so none was compared.", "The gap in r²SCAN is typically 20 to 30% too narrow, by our tests."], "structure": {"cell": {"a": 5.546, "c": 14.287}, "sites": [["Cd", "3a", 0, 0, 0], ["Cd", "3a", 0, 0, 0.4951], ["Zr", "3a", 0, 0, 0.2255], ["Sn", "3a", 0, 0, 0.7234], ["O", "9b", 0.0627, 0.3424, 0.7976], ["O", "9b", 0.0654, 0.7172, 0.2993]], "relaxed_in": "r²SCAN", "before_relaxation": {"source": "a calculated one from the Alexandria database", "space_group": "R3", "cell": {"a": 5.617, "c": 14.524}, "sites": [["Cd", "3a", 0, 0, 0], ["Cd", "3a", 0, 0, 0.4941], ["Zr", "3a", 0, 0, 0.2246], ["Sn", "3a", 0, 0, 0.7224], ["O", "9b", 0.0626, 0.3425, 0.7967], ["O", "9b", 0.0649, 0.7174, 0.2983]]}}, "values": {"formation_energy_eV_per_atom": -2.175, "energy_above_hull_meV_per_atom": 32, "cohesive_energy_eV_per_atom": 4.99, "band_gap_eV": 2.71, "gap_is_direct": true, "least_direct_gap_eV": 2.71, "density_g_per_cm3": 6.95, "volume_Å3_per_atom": 12.68, "magnetic_order": "none", "formation_energy_with_spin_orbit_eV_per_atom": -2.172, "band_gap_with_spin_orbit_eV": 2.7, "least_direct_gap_with_spin_orbit_eV": 2.7, "dimensions_of_bonding": 3, "is_polar": true, "nearest_neighbours_Å": {"Sn–O": 2.05, "Zr–O": 2.07, "Cd–O": 2.22}, "neighbours": {"Cd1": "6 O (3 at 2.22 and 3 at 2.51 Å)", "Cd2": "6 O (3 at 2.22 and 3 at 2.56 Å)", "Zr": "6 O (3 at 2.07 and 3 at 2.15 Å) [ZrO₆ octahedron, angles 85 to 96°]", "Sn": "6 O (3 at 2.05 and 3 at 2.09 Å) [SnO₆ octahedron, angles 86 to 96°]", "O1": "1 Sn at 2.05 Å, 1 Zr at 2.15 Å and 2 Cd at 2.22 and 2.51 Å", "O2": "1 Zr at 2.07 Å, 1 Sn at 2.09 Å and 2 Cd at 2.22 and 2.56 Å"}, "shortest_distances_of_other_pairs_Å": {"Cd–Zr": 3.22, "Cd–Sn": 3.26, "Cd–Cd": 3.95, "Zr–Sn": 3.97}, "lowest_mixture_of_other_formulas": [{"formula": "Cd2SnO4", "space_group": "Pbam", "share_of_atoms": 0.7, "formation_energy_eV_per_atom": -1.549, "structure_is_from": "the Materials Project"}, {"formula": "ZrO2", "space_group": "P2_1/c", "share_of_atoms": 0.3, "formation_energy_eV_per_atom": -3.742, "structure_is_from": "the Materials Project"}], "energy_above_that_mixture_meV_per_atom": 32}, "notes_on_the_results": {"notes": ["Through its 6 O, Cd1 shares a face with 1 Zr, edges with 3 Sn, and corners with 6 Cd (Cd–O–Cd 113 to 115°) and 3 Zr. Through its 6 O, Cd2 shares a face with 1 Sn, edges with 3 Zr, and corners with 6 Cd (Cd–O–Cd 113 to 115°) and 3 Sn. Through its 6 O, Zr shares a face with 1 Cd, edges with 3 Cd, and corners with 3 Cd and 6 Sn. Through its 6 O, Sn shares a face with 1 Cd, edges with 3 Cd, and corners with 3 Cd and 6 Zr.", "The formation energy is relative to hcp Cd, ω-Zr (lower in r²SCAN than its usual form), grey Sn and O₂ molecules.", "No moments survive from a start with parallel spins.", "The band gap is direct, at Γ."]}, "run_times": {"relaxation_and_ground_state": ["The learned potential PET-MAD, first guess at the structure, which DFT may not use (10 atoms): 13 s on 4 vCPUs (AMD EPYC).", "r²SCAN single point, 3 runs (10 atoms): from 8 s (4×4×4 k-mesh) to 23 s (7×7×7 k-mesh) on 4 vCPUs (Intel Xeon), summing to 44 s.", "r²SCAN relaxation (10 atoms, 4×4×4 k-mesh, 6 steps): 16 s on 4 vCPUs (Intel Xeon).", "r²SCAN single point with band energies, 2 runs (10 atoms, 4×4×4 k-mesh): 9 s (bands at 3 k-points) and 21 s (bands at 88 k-points) on 4 vCPUs (Intel Xeon).", "r²SCAN+SOC single point with band energies (10 atoms, 4×4×4 k-mesh, bands at 7 k-points): 23 s on 4 vCPUs (Intel Xeon).", "Together these used 8.4 vCPU-minutes."]}}